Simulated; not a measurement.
{"formula": "Cu2CoSiO5", "space_group": "C2/m", "property": "band gap and magnetic moments under pressure", "method": {"name": "r²SCAN+U (U = 2.3 eV on Co), from cells of slightly less and more volume with the shape and atoms relaxed, at 0 K", "program": "dft", "known_error": "In our tests of r²SCAN on nine mostly stiff crystals without moments, the gap's dE/d ln V was on average 1.0 eV from the measured one and its dE/dP 7 meV per GPa, though a soft crystal's error per GPa can be many times that, and those tests say nothing of a magnet's slopes."}, "notes": ["The remaining notes are on the crystal's structure and ground state.", "r²SCAN binds monovalent Cu in oxides too weakly against divalent Cu and the metal, by about 0.1 eV for each Cu atom in our test against measurement. So it makes Cu₂O unstable against CuO and Cu, though the real one is stable.", "r²SCAN+U can choose the wrong magnetic order, or give one to a crystal that really has none."], "caution": "Some of these results are doubtful; see the notes after them.", "structure": {"cell": {"a": 9.453, "b": 6.26, "c": 7.899, "beta": 118.43}, "sites": [["Cu", "4e", 0.25, 0.25, 0], ["Cu", "4i", 0.1109, 0, 0.199], ["Co", "4h", 0, 0.2647, 0.5], ["Si", "4i", 0.2724, 0, 0.651], ["O", "4i", 0.1082, 0, 0.4378], ["O", "4i", 0.1272, 0, 0.9681], ["O", "4i", 0.4346, 0, 0.6312], ["O", "8j", 0.2464, 0.218, 0.7482]], "relaxed_in": "r²SCAN+U (U = 2.3 eV on Co)", "starting_structure": "a calculated one from the Open Quantum Materials Database"}, "values": {"gap_slope_with_pressure_meV_per_GPa": 1.3, "gap_slope_with_log_volume_eV": -0.15, "least_direct_gap_slope_with_log_volume_eV": -0.11, "log_moment_slope_with_log_volume": 0.07, "hydrostatic_bulk_modulus_GPa": 117}, "ground_state": {"method": "r²SCAN+U", "program": "dft", "energy_above_hull_meV_per_atom": 37, "band_gap_eV": 1.07, "magnetic_order": "antiferromagnetic"}, "notes_on_the_results": {"notes": ["With 2% less and more volume (steps of 0.02 in ln V), and the shape and atoms relaxed, in the same magnetic order, the pressure changes by +2.42 and −2.25 GPa, which is a bulk modulus of 117 GPa. Each 1% of volume changes a by 0.43%, b by 0.18% and c by 0.13%, and the angles too.", "The r²SCAN+U gap changes by +2 meV when squeezed and by −4 meV when stretched, so dE/d ln V is −0.15 eV and dE/dP is 1.3 meV per GPa.", "The least direct gap changes by +1 meV when squeezed and by −3 meV when stretched, so its dE/d ln V is −0.11 eV and its dE/dP is 0.9 meV per GPa. The two sides differ, so that slope is rough.", "The integral of the spin density's size, which is 0.52 μB per atom, changes by −0.14% when squeezed and by +0.13% when stretched, so d ln m/d ln V is 0.07.", "A slope of under 1 eV in the volume is within the method's error, so even its sign is unsure.", "The remaining notes are on the crystal's structure and ground state.", "In its magnetic order, a distortion shifts atoms by up to 0.04 Å, which is averaged out in the structure that is given.", "The crystal has moments on Cu, which has no U, and in our tests on such compounds the gap in r²SCAN+U was typically a third of HSE06's."]}, "run_times": {"this_property": ["r²SCAN+U relaxation in a fixed cell, 11 runs (36 atoms, 112 k-points, spin-polarised): from 90 s (2 steps) to 3.8 min (6 steps) on 16 vCPUs (AMD EPYC), summing to 29 min.", "r²SCAN+U single point with band energies, 3 runs (36 atoms, 112 k-points, bands at 54 k-points, spin-polarised): 70 to 79 s each on 16 vCPUs (AMD EPYC), summing to 3.7 min.", "Together these used 8.8 vCPU-hours."]}}